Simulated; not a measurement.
{"formula": "Ba3Sc2WO9", "space_group": "P-3m1", "property": "surface energy and band edges", "of": {"face": "(0 1 -1 1)", "terminations": ["O, with Ba3O at 0.13 Å beneath it as cut", "Sc2WO6, with O at 1.93 Å beneath it as cut"]}, "method": {"name": "r²SCAN on a slab, with HSE06 for the band edges that are marked so", "program": "dft", "known_error": "In our tests on ten faces, ionisation energies were on average 0.4 eV off in HSE06 and 0.8 in r²SCAN, and up to 1.1 and 1.7 too low (MgO), and seven faces' affinities 0.3 and 0.4 eV off on average, and up to 0.9 and 1.2; the surface energy is untested."}, "notes": ["The band edges are the crystal's own, and leave out the face's states in the gap, which either side may hold.", "The cut breaks 23.6 Ba–O (2.86 to 2.96 Å), 3.9 Sc–O (2.02 to 2.23 Å) and 2.0 W–O (1.93 Å) bonds per nm², for the two new faces together.", "The slab's two sides differ, so its energy and stress are their means, and any pair of numbers is in the order of the terminations.", "The slab is bare and stoichiometric. A learned potential (PET-OMat) chose its cut and starting positions, from which r²SCAN relaxed it, with its middle held. A reconstruction may have been missed.", "The values leave out spin–orbit coupling.", "The remaining notes are on the crystal's structure and ground state.", "The gap in r²SCAN is typically 20 to 30% too narrow, by our tests."], "caution": "Some of these results are doubtful; see the notes after them.", "values": {"mean_surface_energy_J_per_m2": 1.16, "ionisation_energy_eV": [3.82, 5.97], "electron_affinity_eV": [0.92, 3.07], "ionisation_energy_hse06_eV": [4.48, 6.58], "electron_affinity_hse06_eV": [0.61, 2.71], "filled_surface_states_above_valence_top_eV": 0.6, "empty_surface_states_below_conduction_bottom_eV": 0.14, "mean_tensile_surface_stress_averaged_over_directions_N_per_m": 1.6, "outer_atoms_move_out_from_slab_middle_A": [{"O": -0.1}, {"Sc": -0.06, "O": -0.04, "W": -0.21}]}, "structure": {"cell": {"a": 5.823, "c": 7.149}, "sites": [["Ba", "1a", 0, 0, 0], ["Ba", "2d", "1/3", "2/3", 0.3243], ["Sc", "2d", "1/3", "2/3", 0.8431], ["W", "1b", 0, 0, 0.5], ["O", "3e", 0.5, 0, 0], ["O", "6i", 0.157, 0.843, 0.6546]], "relaxed_in": "r²SCAN", "starting_structure": "a calculated one, made by putting other elements into a structure from the Materials Project or the Crystallography Open Database and relaxing it with the learned potential PET-OMat", "slab": {"atoms": 75, "thickness_A": 20.6, "surface_cell": {"a": 5.82, "b": 9.22, "gamma": 108.4}}}, "ground_state": {"method": "r²SCAN", "program": "dft", "energy_above_hull_meV_per_atom": 0, "magnetic_order": "none"}, "notes_on_the_results": {"notes": ["The lowest of the face's empty states lies only 1.06 eV under the lower of the two vacuum levels. If it's on that side, it may reach well outside the face."]}, "run_times": {"this_property": ["The learned potential PET-OMat, first guess at the structure, which DFT may not use (15 atoms): 9 s on 4 vCPUs (AMD EPYC).", "The learned potential PET-OMat, screening and relaxations of candidate slabs, 3 runs (at most 128 atoms): from 91 s (1 face) to 11 min (12 faces) on 16 vCPUs, summing to 15 min.", "r²SCAN single point, 4 runs (16 k-points, cell with vacuum): from 15 s (45 atoms) to 66 s (75 atoms) on 16 vCPUs, summing to 2.9 min.", "r²SCAN single point, 4 runs: from 8 s (15 atoms, 60 k-points) to 29 s (30 atoms, 48 k-points) on 4 vCPUs, summing to 69 s.", "r²SCAN relaxation in a fixed cell (45 atoms, 9 k-points, cell with vacuum, 8 steps): 22 s on 16 vCPUs (AMD EPYC).", "r²SCAN relaxation in a fixed cell (75 atoms, 9 k-points, cell with vacuum, 8 steps): 6 s on one H100 GPU.", "r²SCAN single point with band energies, 4 runs (cell with vacuum): from 87 s (75 atoms, 16 k-points, bands at 18 k-points) to 3.8 min (150 atoms, 8 k-points, bands at 18 k-points) on 16 vCPUs, summing to 9.4 min.", "r²SCAN single point with band energies (15 atoms, 4×4×4 k-mesh, bands at 1 k-point): 8 s on 4 vCPUs (AMD EPYC).", "HSE06 single point, 5 runs: from 12 s (15 atoms, 4×4×4 k-mesh) to 2.5 min (90 atoms, 3 k-points, cell with vacuum) on 16 vCPUs, summing to 6.8 min.", "r²SCAN single point, 9 runs (cell with vacuum): from 12 s (45 atoms, 12 k-points) to 98 s (150 atoms, 8 k-points) on 16 vCPUs, summing to 5.2 min.", "r²SCAN single point (45 atoms, 6 k-points, cell with vacuum): 28 s on 4 vCPUs (AMD EPYC).", "r²SCAN relaxation in a fixed cell, 6 runs (cell with vacuum): from 27 s (45 atoms, 9 k-points, 7 steps) to 2.0 min (150 atoms, 3 k-points, 8 steps) on 16 vCPUs, summing to 5.2 min.", "r²SCAN single point with band energies (15 atoms, 36 k-points, bands at 1 k-point): 6 s on 4 vCPUs (Intel Xeon 6975P-C).", "Together these used 12 vCPU-hours and 6 s of an H100.", "These runs were for 4 cuts of its faces together."]}}